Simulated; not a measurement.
{"formula": "Ba2Te2S5", "space_group": "P-1", "property": "band gap", "method": {"name": "HSE06, without phonons or spin–orbit coupling, but for the values that name the coupling", "program": "dft", "known_error": "In our tests on 150 semiconductors to which it gave 1 to 4 eV, HSE06 missed the measured gap by 0.3 eV on average, and was up to about 1 eV too narrow in ionic ones."}, "notes": ["HSE06's band edges were sought on its k-mesh, at points where the ground state's bands lie at or near their edges, and where its own levels pointed to a narrower gap. So a place that symmetry doesn't fix is usually taken from those bands, and is only rough.", "The change that spin–orbit coupling makes to the gap is from HSE06 made self-consistent with it.", "Coordinates of k are in the reciprocal axes of the conventional cell."], "values": {"band_gap_eV": 1.14, "gap_type": "indirect", "valence_top_at": "near k = (0.51, 0.17, 0.25)", "conduction_bottom_at": "zone-boundary point k = (0, 0.5, 0.5)", "least_direct_gap_eV": 1.35, "least_direct_gap_at": "near k = (−0.4, 0.49, 0.32)", "band_gap_with_spin_orbit_eV": 1.15, "least_direct_gap_with_spin_orbit_eV": 1.35}, "structure": {"cell": {"a": 5.632, "b": 6.392, "c": 8.345, "alpha": 68.1, "beta": 76.78, "gamma": 87.16}, "sites": [["Ba", "2i", 0.3455, 0.6521, 0.2206], ["Te", "2i", 0.2084, 0.9063, 0.7143], ["S", "1a", 0, 0, 0], ["S", "2i", 0.1877, 0.5847, 0.6336], ["S", "2i", 0.4119, 0.162, 0.1954]], "relaxed_in": "r²SCAN+rVV10", "starting_structure": "a calculated one from the Alexandria database"}, "ground_state": {"method": "r²SCAN+rVV10", "program": "dft", "energy_above_hull_meV_per_atom": 82, "band_gap_eV": 0.74, "band_gap_with_spin_orbit_eV": 0.75, "magnetic_order": "none"}, "run_times": {"this_property": ["HSE06 single point with band energies (9 atoms, 75 k-points, bands at 11 k-points): 26 s on 32 vCPUs (AMD EPYC).", "HSE06 single point with band energies (9 atoms, 18 k-points, bands at 4 k-points): 14 s on 16 vCPUs (AMD EPYC).", "HSE06+SOC single point with band energies (9 atoms, 18 k-points, bands at 4 k-points): 1.7 min on 16 vCPUs (AMD EPYC).", "Together these used 44 vCPU-minutes."]}}